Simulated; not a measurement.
{"formula": "Zr5Ru4Ir", "space_group": "P4/mmm", "property": "Mössbauer parameters", "of": {"nucleus": "99Ru"}, "method": {"name": "r²SCAN", "program": "dft", "known_error": "In our tests its isomer shifts missed 11 measured ones by 0.06 mm/s on average, of a range of 1.9."}, "notes": ["The parameters are for atoms at rest. Velocities are for the γ ray of 89.4 keV. The coupling is eQVzz, for the excited level's tabulated quadrupole moment Q of +231 mb (Stone, IAEA, INDC(NDS)-0833, 2021). A site's number counts its element's sites in the structure's order.", "The isomer shift is against Ru metal, from the density at the nucleus by a straight line that is fitted to the measured shifts of 11 sites. Four of those are complex ions, which we calculated in salts of our own choice. We haven't compared this nucleus's calculated couplings with measured ones.", "Spin–orbit coupling is left out, which can move the gradients at and beside Ir. In our tests it moved some heavy elements' by next to nothing, and Bi's in Bi₂Se₃ by over half."], "values": {"sites": {"Ru1": {"isomer_shift_mm_per_s": -0.06, "quadrupole_coupling_mm_per_s": -0.03, "Vzz_1e21_V_per_m2": -0.45, "asymmetry": 0, "Vzz_axis": "along c"}, "Ru2": {"isomer_shift_mm_per_s": -0.07, "quadrupole_coupling_mm_per_s": 0.03, "Vzz_1e21_V_per_m2": 0.41, "asymmetry": 0, "Vzz_axis": "along c"}}, "mean_isomer_shift_mm_per_s": -0.06}, "structure": {"cell": {"a": 3.277, "c": 16.215}, "sites": [["Zr", "1a", 0, 0, 0], ["Zr", "2g", 0, 0, 0.1998], ["Zr", "2g", 0, 0, 0.3995], ["Ru", "2h", 0.5, 0.5, 0.1003], ["Ru", "2h", 0.5, 0.5, 0.3007], ["Ir", "1d", 0.5, 0.5, 0.5]], "relaxed_in": "r²SCAN", "starting_structure": "a calculated one from the Alexandria database"}, "ground_state": {"method": "r²SCAN", "program": "dft", "energy_above_hull_meV_per_atom": 22, "magnetic_order": "none"}, "notes_on_the_results": {"notes": ["By Löwdin's projections, Ru1's d orbitals hold 7.43 electrons, and dxy + dx²−y² − (dxz + dyz)/2 − dz² is 0.00, with z along the axis of Vzz; Ru2's d orbitals hold 7.43 electrons, and dxy + dx²−y² − (dxz + dyz)/2 − dz² is 0.00, with z along the axis of Vzz. These counts move charge from anions to cations, so they compare only between sites with like neighbours, and to about 0.03 electron. A positive imbalance makes Vzz more positive, but uneven p orbitals, which aren't counted, often outweigh it."]}, "run_times": {"this_property": ["r²SCAN single point with electric field gradients, 2 runs (10 atoms): 10 s (1,176 k-points) and 15 s (2,352 k-points) on 16 vCPUs (AMD EPYC).", "r²SCAN single point (10 atoms, 484 k-points): 26 s on 4 vCPUs (AMD EPYC).", "Together these used 8.4 vCPU-minutes."]}}